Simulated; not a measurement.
{"film": "Ir", "face": "Ir(111)", "precursor": "Ir(hfac)(CO)2", "co_reactants": ["CH3CH2OH"], "abbreviations": {"Hhfac": "hexafluoroacetylacetone (enol), C5H2O2F6", "hfac": "hexafluoroacetylacetonate, C5HO2F6"}, "about": "A calculated cycle of thermal atomic layer deposition (ALD), in growth on one face of the film itself, so it says nothing of nucleation on another material. Its values are calculated, and use a measurement only where they say so. The precursor and the process may never have been tried, and volatility wasn't calculated. * marks an adsorbed species, (g) a gas and (s) a solid. Formulas show which atoms are joined, and no multiple bonds.", "caveat": "In rev-vdW-DF2's tests of this slab with Cl, CO and an adatom, a finer k-mesh than the energies' moved an energy of adsorption by up to 0.02 eV (1.0%), a wider cell (where the site was the same) by 0.05 eV (2.3%), and more held layers by 0.06 eV (2.9%), where the percentages are of those energies' mean size.", "series": ["Thermal ALD on Ir(111) with CH3CH2OH, in which the metal's precursor changes", "Thermal ALD on Ir(111) from Ir(hfac)(CO)2, in which the co-reactant changes", "Thermal ALD from Ir(hfac)(CO)2 and CH3CH2OH, in which the film or its face changes"], "conditions": "Ir(hfac)(CO)2 at 10 Pa for 2 s, then CH3CH2OH at 100 Pa for 10 s, each followed by 5 s in vacuum.", "method": {"slab": "The slab was cut from the crystal at rev-vdW-DF2's lattice (a = 3.859 Å), and is 11.1 Å thick, with its lowest 67% of atoms held.", "dft": "Plane-wave PAW DFT in our DFT code. Each adsorbed fragment and each step was calculated alone on a slab about 11 to 14 Å wide. Learned potentials proposed poses and paths, and rev-vdW-DF2 gave the structures and the adsorbates' harmonic vibrations. r²SCAN+rVV10, optB88-vdW and RPBE are single points on those. optB88-vdW is close kin to rev-vdW-DF2, so their agreement shows little. RPBE has no dispersion, and can leave a molecule unbound on those structures, which acts as a false barrier to its landing, so its kinetics means little for bulky precursors.", "network": "The steps were listed by rule: the loss of each ligand, the scissions of small fragments, chosen transfers of H and of ligands, and the ways to volatile products. A step outside that list may be faster. A metal complex or silane that any of our cycles doses is taken only in the pose in which it lands, even where a step makes it on the face. Some have a form that is lower by 0.2 to about 2 eV, so such a step can be far too slow. A larger ligand breaks down only by the one or two routes that a rough search with the learned potential PET-MAD found easiest, and takes H in one order. That choice matters: for one Ru precursor, adding other cycles' carbon fragments cut the growth 7 to 600 times, and the precursor's own deposition thousands of times.", "rates": "Harmonic transition-state theory, on the adsorbates' own modes less a saddle's lowest, with those under 50 cm⁻¹ raised to that, and ideal gases with their full entropy. There's no tunnelling, and equivalent paths count once. Diffusion and a molecule's landing in its adsorbed state are assumed to have no barrier. An atom joins or leaves a solid, with no barrier, as a bare adatom. On a flat face a lone one usually lies well above the solid, so the last ligand may leave more easily at a real step or island. A metal atom can also do so with one of the face's O, as at a kink, and in a further run with one halogen. Either can give etching, which may or may not be real. Where DFT's layers of a compound film's own elements, or of Al or Zn, gather into islands, atoms also pass straight between those and the solids, which can speed etching as well as growth, though a step's values are a lone adatom's. Other atoms first have to leave theirs.", "simulation": "Our own mean-field rate equations, with 15 sites a nm² and nothing fitted to measurements, ran from the clean face for up to 100 cycles. Residues can go on building up for thousands, so even a growth that isn't marked as still changing may later fall, or stop. By-products never return, one with a metal, Si or B but no C or H leaves no faster than its vapour pressure in that functional allows (where it isn't also a reactant, and the calculated solids and 100 Pa of O2 can make it up; RPBE's is often many powers of ten above the others', and can give false etching), and the face keeps its structure. In a cycle, residues stay on top and block the face, and a solid that their chemical potentials favour is only noted. The precursor was also run by itself, on the steps that all its cycles on this face share, and once more with its metal's carbides, nitrides, oxides and phosphides free to grow and one atomic layer of the film within reach. Any carbon of its own can also become graphite, with no barrier, in a third such run, and in no other. In those three its own O, and its N except on a nitride, are crowded as its other fragments are. No other solid has a surface of its own, so the model can miss the growth of an oxide that ends a real window. The cycles ended sooner only where they repeated exactly, or were very slow to integrate. Any others are marked as still changing if their deposit varied by over 5% plus 0.005 atoms a nm² in the last 30, unless they swing. A swing's mean can depend on the time steps. Bare foreign adatoms that are under 1e-20 a site name no solid, unless the face also holds islands of them, or bare carbon chains.", "crowding": "A fragment's binding weakens as in DFT's layers of it, or of one with the same two or more atoms other than H, and steeply beyond the densest, which a small cell can make too sharp for a large ligand. Any other, and NH3, is raised by the layer's spreading pressure times its van der Waals footprint, and if it's volatile by at most its binding. Any attraction in DFT's layers is left out, unless single atoms gather into islands. A gas with a calculated vapour pressure counts as volatile above 1e-4 Pa, a sharp switch that can itself start or stop the growth. Only this cycle's own layers lend their curves, so another cycle on this face may crowd the same fragment differently. A molecule that may lie on top of the layer takes almost no room, so one that evaporates slowly can pile up past a layer. A metal complex's saddle is raised as its reactants are, and any other by the mean of its two sides. There are no hydrogen bonds between unlike species, so NH3 and H2O are hindered too much. In 5678 of our rev-vdW-DF2 calculations of a fragment or a saddle in a layer of another, made after this rule was chosen, the mean rise was 0.52 eV, and 0.80 eV by this rule, whose mean error was 0.50 eV (77% of the rises' mean size). 40% of those layers were of O, CO, Cl or F, and 75% on pure metals. A full layer can jam, since a step's products need their whole size in it, which can give a false lack of growth. Growth can be very sensitive to those sizes: making one residue 7% smaller cut one cycle's a hundredfold, and giving fragments that differ only in H their own sizes, in place of one, moved some onsets by over 200 K, in several functionals alike. The model also assumes that H crowds only H, that bare metal atoms crowd only each other, that a co-reactant's own O, N, halogen, Si, B, Al or Zn species crowd only each other (but for O beside a halide or oxide precursor), and that all the rest crowd each other. In DFT's layers those groups do crowd each other. The assumption stands in for a real layer's defects and for reactions on top of it, so the groups' amounts can add up to more than a real face holds. One further run has a single group. Where a layer was calculated in two cells, and its lone fragment binds more strongly in the wider one than in the narrower, that gain is left out, as is any smaller repulsion."}, "checks_against_measurements": ["This model missed our pass mark against published processes (70% of each outcome right, and temperatures within 50 K, better than guessing their median and 75% in order). So did an earlier version, whose cases guided its changes. It ran at its own doses, on flat faces, and is fitted to no case, but wasn't built blind to any. Growth counted, self-limited or not, at any temperature that the paper tried, unless one foreign solid stayed favoured. The figures are rev-vdW-DF2's. Its new cases are too few for a pass. Of 6 processes that grew the metal, it grew it in 3, but all of those are just old cases with one more dose. In 6 that grew an oxide or a nitride, it grew no metal, but nothing else either. For 7 precursors, its temperatures of decomposition were a mean 219 K from the published ones (42% of the absolute temperature; +162 K with its sign), or 120 K (23%; +40 K) if their carbon can become graphite, against 85 K for guessing their median. Many of the published ones are only upper bounds, and one is disputed. On the old cases, which are no test of the changes, it grew the metal in 19 of the 24 that did (RPBE in 4, and rev-vdW-DF2 in 2 if every adsorbate crowds every other), and wrongly in 3 of the 11 that didn't. It was off by 78 K (16%; +58 K) in 18 lowest reported temperatures of growth, against 47 K for guessing, and by 267 K (50%; +255 K) in 8 of decomposition, or 126 K (24%; +37 K) with graphite, against 86 K. Temperatures outside 50 to 650 °C count as those ends, and without graphite 9 of the 15 precursors didn't decompose below 650 °C. Most of the processes that grew the metal burn the ligands of Ru, Rh or Ir, and none confirms the model's growth from a chloride, or of a silicide or an aluminide.", "Against the tabulated enthalpies of 26 whole reactions of 12 precursors (halides, carbonyls and RuO₄), for each molecule of precursor, the mean absolute error was 1.57 eV (47% of the mean size) in rev-vdW-DF2, 1.59 (47%) in r²SCAN+rVV10, 1.94 (57%) in optB88-vdW and 1.76 (52%) in RPBE. Every one was too far uphill in every method, so the methods' spread doesn't show this error. VASP repeated three of them in all but RPBE, and was a further 0.05 to 0.36 eV uphill (2% to 13% of the error). In rev-vdW-DF2, 93 differences between them of over 0.3 eV (5.1 on average) were 15% off, and 95% had the right sign. So rev-vdW-DF2 missed our pass mark (0.5 eV and 15%). For 3 that burn two precursors' ligands, the mean absolute error was 5.53 eV (8.9% of the mean size) in rev-vdW-DF2, 4.46 (7.1%) in r²SCAN+rVV10, 5.67 (9.1%) in optB88-vdW and 4.88 (7.8%) in RPBE. So rev-vdW-DF2 missed our pass mark (the same).", "Against 15 barriers of small molecules on Ru, Rh, Ir and NiAl, derived from measurements (three are those of functionals that match molecular beams, one of them RPBE), the mean absolute error was 0.41 eV (46% of the mean size) in rev-vdW-DF2, 0.50 (55%) in r²SCAN+rVV10, 0.35 (39%) in optB88-vdW and 0.16 (18%) in RPBE. On average rev-vdW-DF2 put the 7 from the gas 0.56 eV (77%) too low, the 5 splittings on the surface 0.29 eV (31%) too low and the 3 recombinations 0.28 eV (22%) too high. In rev-vdW-DF2, 29 differences between them of over 0.2 eV (0.87 on average) were 58% off, and 86% had the right sign. So rev-vdW-DF2 missed our pass mark (0.2 eV and 25%, with differences under 50% off and 85% right in sign). RPBE met it. Trends between faces are barely tested. No measured case had a halogen, a precursor or a large ligand, or was on Mo or a silicide.", "Against 9 binding energies of H, O and small molecules on Ru, Rh and Ir, derived from measurements, the mean absolute error was 0.33 eV (29% of the mean size) in rev-vdW-DF2, 0.49 (43%) in r²SCAN+rVV10, 0.33 (29%) in optB88-vdW and 0.29 (25%) in RPBE. In rev-vdW-DF2, all of them were too strong. RPBE's error is mostly that of NH₃ and two alkanes, which it binds too weakly or not at all. In rev-vdW-DF2, 7 differences between them of over 0.2 eV (0.61 on average) were 25% off, and 100% had the right sign. So rev-vdW-DF2 missed our pass mark (0.2 eV and 25%, with differences under 50% off and 85% right in sign). Trends between faces are barely tested. No measured case had a halogen, a precursor or a large ligand, or was on Mo or a compound."], "this_network": {"fragments": 71, "steps": {"with a saddle": 100, "with an estimated top": 3, "dropped, since a fragment of theirs falls apart by itself": 1}, "layers": 12}, "how_steps_are_given": "Each functional's list is the reaction energy and the barrier (electronic, in eV), and log10 of the rate constant per second at 200, 300 and 400 °C. All are for the bare face, and count from reactants that lie apart, so crowding changes them. A rate is the constant times each reactant's coverage, and a landing's is for one site at its dose's pressure. The bonds and the prefactor are rev-vdW-DF2's, and the prefactor goes with the electronic barrier at 300 °C. The lists of fastest steps rank only scissions, chosen transfers and desorption, and not additions or most other reverse steps, which may be faster.", "cycle": {"simulation": "rev-vdW-DF2's at 575 °C", "outcome": "self-limited growth, with solid C favoured", "its last cycle's balance for each Ir atom, to two figures, without traces but with side reactions, which an endless supply of gas can make huge": "Ir(hfac)(CO)2(g) + 41 CH3CH2OH(g) → Ir(s) + 11 CH2CHOH(g) + 27 CH3CHO(g) + 0.21 CH2CO(g) + 2.9 C2H2(g) + 6.8 CO(g) + 41 H2(g) + 6 HF(g)", "route": "One closed route along that cycle's net flows, for one unit of Ir. Others run beside it, so its net reaction needn't be the balance.", "net": {"reaction": "Ir(hfac)(CO)2(g) + 9/2 CH3CH2OH(g) → Ir(s) + 9/2 CH3CHO(g) + 3/2 C2H2(g) + 4 CO(g) + 1/2 H2(g) + 6 HF(g)", "electronic energy, and free energy at 200, 300 and 400 °C with each gas at 1 bar, in eV": {"rev-vdW-DF2": [7.56, -1.72, -3.41, -5.11], "r²SCAN+rVV10": [8.75, -0.53, -2.22, -3.92], "optB88-vdW": [7.34, -1.94, -3.63, -5.33], "RPBE": [5.58, -3.7, -5.4, -7.09]}, "agreement": "The functionals agree on the sign at 300 °C, where they differ by up to 3.18 eV, or 87% of its mean size.", "by_other_methods": {"about": "Enthalpy at 298 K, partly from measurement. The gases and the solid's free atoms are in each method, in Gaussians, with rev-vdW-DF2's vibrations. The atoms condense by their elements' measured enthalpies of sublimation (CRC Handbook, 2000), and a compound forms from its elements in rev-vdW-DF2. It has no spin–orbit coupling, whose lowering of a heavy atom would put deposition further downhill. No rate or simulation uses it. Against the tabulated enthalpies of 12 reductions of gaseous halides and oxides by H₂, the mean absolute error was 0.46 eV (20% of the mean size) in ωB97M-V, 0.55 (23%) in ωB97M(2) and 0.35 (15%) in CCSD(T). So ωB97M-V missed our pass mark (0.5 eV and 15%). On the 26 reactions by which the slabs' methods were checked, the mean absolute error was 0.72 eV (21% of the mean size) in ωB97M-V, 0.85 (25%) in ωB97M(2) and 0.32 (9.4%) in CCSD(T). On the 3 that burn ligands, the mean absolute error was 1.68 eV (2.7% of the mean size) in ωB97M-V, 1.68 (2.7%) in ωB97M(2) and 0.32 (2.1%) in CCSD(T) (on the 1 that gave a value). No scored case had Rh or Ir.", "enthalpy_at_25_°C_eV": {"CCSD(T)": 4.85, "ωB97M-V": 5.27, "ωB97M(2)": 5.68}}}, "doses": [{"dose": "Ir(hfac)(CO)2", "sum": "Ir(hfac)(CO)2(g) + 3 C* → Ir(s) + 4 CO(g) + 1/2 H2(g) + 6 CF*", "steps": [{"step": "Ir(hfac)(CO)2(g) → Ir(hfac)(CO)2*", "rev-vdW-DF2": [-2.85, 0.0, 3.6, 3.5, 3.5], "r²SCAN+rVV10": [-3.62, 0.0, 3.6, 3.5, 3.5], "optB88-vdW": [-2.84, 0.0, 3.6, 3.5, 3.5], "RPBE": [-0.07, 0.0, -2.3, -2.4, -2.4]}, {"step": "Ir(hfac)(CO)2* → Ir(hfac)(CO)* + CO*", "rev-vdW-DF2": [-0.17, 0.32, 9.6, 10.3, 10.7], "r²SCAN+rVV10": [-0.23, 0.28, 10.1, 10.6, 11.0], "optB88-vdW": [-0.2, 0.3, 9.8, 10.4, 10.8], "RPBE": [-0.38, 0.22, 10.6, 11.1, 11.4], "bonds_at_the_saddle": "Ir–C 2.92 Å", "log10_prefactor": 13.1}, {"step": "Ir(hfac)(CO)* → Ir(hfac)* + CO*", "rev-vdW-DF2": [-0.08, 0.44, 8.3, 9.2, 9.9], "r²SCAN+rVV10": [0.15, 0.65, 6.2, 7.4, 8.3], "optB88-vdW": [-0.07, 0.43, 8.5, 9.4, 10.0], "RPBE": [-1.31, 0.0, 13.0, 13.1, 13.1], "bonds_at_the_saddle": "Ir–C 2.72 Å", "log10_prefactor": 13.1}, {"step": "Ir(hfac)* → Ir(CF3C(O)CC(CF3)O)* + H*", "rev-vdW-DF2": [0.0, 1.24, 1.0, 2.9, 4.4], "r²SCAN+rVV10": [-0.38, 1.02, 3.4, 5.0, 6.1], "optB88-vdW": [0.13, 1.4, -0.7, 1.6, 3.2], "RPBE": [1.36, 2.58, -13.3, -8.8, -5.6], "bonds_at_the_saddle": "C–H 1.50 Å", "log10_prefactor": 13.9}, {"step": "Ir(CF3C(O)CC(CF3)O)* → Ir* + CF3C(O)CC(CF3)O*", "rev-vdW-DF2": [0.37, 1.01, 2.5, 4.5, 5.8], "r²SCAN+rVV10": [0.48, 1.1, 1.5, 3.6, 5.1], "optB88-vdW": [0.31, 0.95, 3.2, 5.0, 6.3], "RPBE": [0.12, 0.87, 4.0, 5.7, 6.8], "bonds_at_the_saddle": "Ir–O 2.61 Å", "log10_prefactor": 13.4}, {"step": "CF3C(O)CC(CF3)O* → CC(CF3)O* + CF3CO*", "rev-vdW-DF2": [-0.19, 0.61, 6.9, 7.9, 8.6], "r²SCAN+rVV10": [-0.28, 0.56, 7.4, 8.3, 9.0], "optB88-vdW": [-0.11, 0.7, 5.9, 7.1, 7.9], "RPBE": [-0.24, 0.77, 5.0, 6.4, 7.3], "bonds_at_the_saddle": "C–C 1.98 Å", "log10_prefactor": 13.2}, {"step": "CC(CF3)O* → CF3CO* + C*", "rev-vdW-DF2": [-0.12, 0.64, 6.4, 7.6, 8.4], "r²SCAN+rVV10": [-0.22, 0.62, 6.6, 7.8, 8.6], "optB88-vdW": [-0.13, 0.65, 6.3, 7.5, 8.4], "RPBE": [-0.18, 0.63, 6.5, 7.7, 8.5], "bonds_at_the_saddle": "C–C 2.04 Å", "log10_prefactor": 13.3}, {"step": "CF3CO* → CCF3* + O*", "times": "2", "rev-vdW-DF2": [-0.44, 1.4, -1.5, 1.0, 2.8], "r²SCAN+rVV10": [-0.5, 1.47, -2.3, 0.4, 2.2], "optB88-vdW": [-0.38, 1.46, -2.1, 0.5, 2.4], "RPBE": [-0.24, 1.62, -3.9, -0.9, 1.1], "bonds_at_the_saddle": "O–C 1.84 Å", "log10_prefactor": 13.3}, {"step": "CCF3* → CCF2* + F*", "times": "2", "rev-vdW-DF2": [0.48, 1.13, 1.0, 3.1, 4.5], "r²SCAN+rVV10": [0.43, 1.17, 0.5, 2.7, 4.2], "optB88-vdW": [0.47, 1.11, 1.2, 3.2, 4.7], "RPBE": [0.61, 1.31, -1.0, 1.4, 3.1], "bonds_at_the_saddle": "C–F 1.97 Å", "log10_prefactor": 13.0}, {"step": "CCF2* → CCF* + F*", "times": "2", "rev-vdW-DF2": [0.75, 0.89, 3.7, 5.3, 6.4], "r²SCAN+rVV10": [0.74, 0.89, 3.7, 5.3, 6.4], "optB88-vdW": [0.7, 0.86, 4.1, 5.6, 6.7], "RPBE": [0.74, 1.0, 2.5, 4.3, 5.6], "bonds_at_the_saddle": "C–F 1.92 Å", "log10_prefactor": 13.1}, {"step": "CCF* → CF* + C*", "times": "2", "note": "Its top is the highest of several saddles.", "rev-vdW-DF2": [-1.06, 0.51, 7.7, 8.6, 9.2], "r²SCAN+rVV10": [-1.18, 0.48, 8.1, 8.9, 9.5], "optB88-vdW": [-1.0, 0.59, 6.9, 7.9, 8.6], "RPBE": [-0.94, 0.6, 6.8, 7.8, 8.6], "bonds_at_the_saddle": "C–C 1.88 Å", "log10_prefactor": 13.1}, {"step": "C* + F* → CF*", "times": "4", "rev-vdW-DF2": [-0.6, 0.97, 2.4, 4.2, 5.5], "r²SCAN+rVV10": [-0.49, 1.09, 1.1, 3.1, 4.6], "optB88-vdW": [-0.56, 0.99, 2.1, 4.0, 5.3], "RPBE": [-0.67, 0.98, 2.3, 4.1, 5.4], "bonds_at_the_saddle": "C–F 1.87 Å", "log10_prefactor": 12.7}, {"step": "C* + O* → CO*", "times": "2", "rev-vdW-DF2": [-1.25, 1.87, -6.5, -3.0, -0.6], "r²SCAN+rVV10": [-1.18, 2.06, -8.5, -4.7, -2.0], "optB88-vdW": [-1.36, 1.87, -6.5, -3.0, -0.6], "RPBE": [-1.66, 1.83, -6.0, -2.6, -0.3], "bonds_at_the_saddle": "C–O 1.82 Å", "log10_prefactor": 13.4}, {"step": "CO* → CO(g)", "times": "4", "rev-vdW-DF2": [2.18, 2.18, -6.5, -2.7, 0.0], "r²SCAN+rVV10": [2.43, 2.43, -9.2, -4.8, -1.8], "optB88-vdW": [2.13, 2.13, -6.0, -2.3, 0.4], "RPBE": [1.8, 1.8, -2.5, 0.7, 2.9], "log10_prefactor": 16.5}, {"step": "2 H* → H2*", "times": "1/2", "rev-vdW-DF2": [0.96, 1.01, 4.0, 6.0, 7.3], "r²SCAN+rVV10": [1.18, 1.19, 2.2, 4.4, 6.0], "optB88-vdW": [0.88, 0.95, 4.7, 6.5, 7.8], "RPBE": [0.77, 0.93, 4.9, 6.7, 7.9], "bonds_at_the_saddle": "H–H 0.76 Å", "log10_prefactor": 14.9}, {"step": "H2* → H2(g)", "times": "1/2", "rev-vdW-DF2": [0.05, 0.05, 11.1, 11.0, 11.0], "r²SCAN+rVV10": [0.06, 0.06, 11.0, 10.9, 10.9], "optB88-vdW": [0.06, 0.06, 11.0, 10.9, 10.9], "RPBE": [-0.02, 0.0, 11.8, 11.6, 11.5], "log10_prefactor": 11.4}, {"step": "Ir* → Ir(s)", "reaction_energy_eV": {"rev-vdW-DF2": -1.83, "r²SCAN+rVV10": -1.93, "optB88-vdW": -1.73, "RPBE": -1.72}}]}, {"dose": "CH3CH2OH", "sum": "9/2 CH3CH2OH(g) + 6 CF* → 9/2 CH3CHO(g) + 3/2 C2H2(g) + 6 HF(g) + 3 C*", "steps": [{"step": "CH3CH2OH(g) → CH3CH2OH*", "times": "9/2", "rev-vdW-DF2": [-0.79, 0.0, 5.1, 5.0, 5.0], "r²SCAN+rVV10": [-1.0, 0.0, 5.1, 5.0, 5.0], "optB88-vdW": [-0.83, 0.0, 5.1, 5.0, 5.0], "RPBE": [0.04, 0.04, 0.5, 0.8, 1.0]}, {"step": "CH3CH2OH* → CH3CHOH* + H*", "times": "9/2", "rev-vdW-DF2": [-0.24, 0.66, 7.6, 8.6, 9.4], "r²SCAN+rVV10": [-0.35, 0.7, 7.2, 8.3, 9.1], "optB88-vdW": [-0.18, 0.75, 6.7, 7.9, 8.7], "RPBE": [0.0, 0.69, 7.4, 8.5, 9.2], "bonds_at_the_saddle": "C–H 1.60 Å", "log10_prefactor": 14.5}, {"step": "CH3CHOH* → CH3CHO* + H*", "times": "9/2", "rev-vdW-DF2": [-0.01, 0.68, 7.4, 8.4, 9.1], "r²SCAN+rVV10": [-0.05, 0.77, 6.4, 7.5, 8.3], "optB88-vdW": [0.0, 0.71, 7.1, 8.1, 8.8], "RPBE": [0.1, 0.75, 6.7, 7.8, 8.6], "bonds_at_the_saddle": "O–H 1.43 Å", "log10_prefactor": 14.3}, {"step": "CH3CHO* → CH3CHO(g)", "times": "9/2", "rev-vdW-DF2": [0.92, 0.92, 9.1, 10.7, 11.7], "r²SCAN+rVV10": [1.19, 1.19, 6.3, 8.3, 9.7], "optB88-vdW": [0.9, 0.9, 9.3, 10.8, 11.9], "RPBE": [-0.11, 0.0, 13.0, 13.1, 13.1], "log10_prefactor": 18.8}, {"step": "CF* → C* + F*", "times": "6", "rev-vdW-DF2": [0.6, 1.57, -3.4, -0.5, 1.5], "r²SCAN+rVV10": [0.49, 1.59, -3.5, -0.6, 1.4], "optB88-vdW": [0.56, 1.55, -3.2, -0.3, 1.7], "RPBE": [0.67, 1.65, -4.2, -1.2, 0.9], "bonds_at_the_saddle": "C–F 1.87 Å", "log10_prefactor": 13.3}, {"step": "C* + H* → CH*", "times": "3", "rev-vdW-DF2": [-0.47, 0.63, 6.5, 7.6, 8.4], "r²SCAN+rVV10": [-0.37, 0.68, 6.0, 7.2, 8.1], "optB88-vdW": [-0.5, 0.66, 6.2, 7.3, 8.2], "RPBE": [-0.54, 0.62, 6.6, 7.7, 8.5], "bonds_at_the_saddle": "C–H 1.53 Å", "log10_prefactor": 13.2}, {"step": "2 CH* → C2H2*", "times": "3/2", "rev-vdW-DF2": [0.63, 1.26, -0.6, 1.8, 3.5], "r²SCAN+rVV10": [0.71, 1.31, -1.2, 1.3, 3.0], "optB88-vdW": [0.56, 1.23, -0.3, 2.0, 3.6], "RPBE": [0.58, 1.23, -0.3, 2.0, 3.6], "bonds_at_the_saddle": "C–C 2.33 Å", "log10_prefactor": 12.9}, {"step": "C2H2* → C2H2(g)", "times": "3/2", "rev-vdW-DF2": [3.06, 3.06, -14.7, -9.2, -5.3], "r²SCAN+rVV10": [3.38, 3.38, -18.1, -12.0, -7.7], "optB88-vdW": [2.89, 2.89, -13.0, -7.7, -4.0], "RPBE": [2.31, 2.31, -6.8, -2.6, 0.3], "log10_prefactor": 17.7}, {"step": "F* + H* → HF*", "times": "6", "rev-vdW-DF2": [0.08, 0.58, 7.2, 8.2, 8.9], "r²SCAN+rVV10": [0.24, 0.68, 6.2, 7.3, 8.1], "optB88-vdW": [0.11, 0.63, 6.7, 7.8, 8.5], "RPBE": [-0.15, 0.62, 6.9, 7.9, 8.6], "bonds_at_the_saddle": "F–H 1.31 Å", "log10_prefactor": 13.3}, {"step": "HF* → HF(g)", "times": "6", "rev-vdW-DF2": [0.17, 0.17, 11.9, 12.1, 12.2], "r²SCAN+rVV10": [0.22, 0.22, 11.3, 11.6, 11.7], "optB88-vdW": [0.19, 0.19, 11.7, 11.9, 12.0], "RPBE": [0.03, 0.03, 13.0, 13.1, 13.1], "log10_prefactor": 13.5}]}]}, "competing_reactions": {"fastest_steps_of_each_reactant_and_ligand": {"Ir(hfac)(CO)2*": [{"step": "Ir(hfac)(CO)2* → Ir(hfac)(CO)* + CO*", "values": "as above"}, {"step": "Ir(hfac)(CO)2* → Ir(CO)2* + hfac*", "note": "Its top is the highest of several saddles.", "rev-vdW-DF2": [0.14, 0.85, 4.2, 5.8, 6.9], "r²SCAN+rVV10": [0.12, 0.81, 4.6, 6.1, 7.2], "optB88-vdW": [0.18, 0.87, 3.9, 5.6, 6.7], "RPBE": [-0.08, 0.88, 3.9, 5.5, 6.7], "bonds_at_the_saddle": "Ir–O 2.31 Å", "log10_prefactor": 13.3}, {"step": "Ir(hfac)(CO)2* → Ir(CF3C(O)CC(CF3)O)(CO)2* + H*", "rev-vdW-DF2": [-0.1, 1.06, 3.5, 5.3, 6.6], "r²SCAN+rVV10": [-0.16, 1.05, 3.7, 5.4, 6.7], "optB88-vdW": [0.01, 1.18, 2.2, 4.2, 5.6], "RPBE": [-0.15, 1.0, 4.1, 5.8, 7.0], "bonds_at_the_saddle": "C–H 1.47 Å", "log10_prefactor": 14.6}, {"step": "Ir(hfac)(CO)2* → Ir(hfac)(CO)2(g)", "rev-vdW-DF2": [2.85, 2.85, -10.7, -5.4, -1.8], "r²SCAN+rVV10": [3.62, 3.62, -18.9, -12.2, -7.5], "optB88-vdW": [2.84, 2.84, -10.7, -5.4, -1.7], "RPBE": [0.07, 0.07, 13.0, 13.1, 13.1], "log10_prefactor": 19.6}], "CH3CH2OH*": [{"step": "hfac* + CH3CH2OH* → Hhfac* + CH3CH2O*", "rev-vdW-DF2": [0.07, 0.07, 11.5, 11.7, 11.8], "r²SCAN+rVV10": [0.05, 0.05, 11.7, 11.7, 11.7], "optB88-vdW": [0.09, 0.09, 11.2, 11.5, 11.7], "RPBE": [0.21, 0.21, 9.9, 10.4, 10.6], "bonds_at_the_saddle": "O–H 1.53 Å, O–H 1.07 Å", "log10_prefactor": 12.3}, {"step": "CH3CH2OH* → CH3CH2OH(g)", "rev-vdW-DF2": [0.79, 0.79, 8.8, 10.1, 11.0], "r²SCAN+rVV10": [1.0, 1.0, 6.5, 8.3, 9.4], "optB88-vdW": [0.83, 0.83, 8.4, 9.8, 10.7], "RPBE": [-0.04, 0.0, 13.0, 13.1, 13.1], "log10_prefactor": 17.0}, {"step": "CH3CH2OH* → CH3CHOH* + H*", "values": "as above"}], "CO*": [{"step": "CO* → CO(g)", "values": "as above"}, {"step": "CO* → C* + O*", "rev-vdW-DF2": [1.25, 3.12, -20.5, -14.8, -10.8], "r²SCAN+rVV10": [1.18, 3.24, -21.8, -15.9, -11.8], "optB88-vdW": [1.36, 3.23, -21.7, -15.8, -11.7], "RPBE": [1.66, 3.49, -24.5, -18.1, -13.6], "bonds_at_the_saddle": "C–O 1.82 Å", "log10_prefactor": 12.6}], "hfac*": [{"step": "hfac* + CH3CH2OH* → Hhfac* + CH3CH2O*", "values": "as above"}, {"step": "hfac* → CHC(CF3)O* + CF3CO*", "rev-vdW-DF2": [-0.39, 0.44, 8.8, 9.6, 10.2], "r²SCAN+rVV10": [-0.33, 0.55, 7.6, 8.6, 9.3], "optB88-vdW": [-0.39, 0.38, 9.4, 10.1, 10.6], "RPBE": [-1.02, 0.1, 12.4, 12.6, 12.7], "bonds_at_the_saddle": "C–C 2.14 Å", "log10_prefactor": 13.5}, {"step": "hfac* → CF3C(O)CC(CF3)O* + H*", "rev-vdW-DF2": [-0.09, 0.68, 7.6, 8.6, 9.4], "r²SCAN+rVV10": [-0.07, 0.7, 7.4, 8.5, 9.3], "optB88-vdW": [-0.1, 0.78, 6.6, 7.8, 8.6], "RPBE": [-0.44, 0.65, 7.9, 8.9, 9.6], "bonds_at_the_saddle": "C–H 1.54 Å", "log10_prefactor": 14.6}]}, "the_precursor_alone": {"about": "One dose and purge of the precursor on the clean face at 400 °C, in rev-vdW-DF2's simulation.", "gases_given_off_less_taken_up_per_nm2": {"CO(g)": 6.2, "Ir(hfac)(CO)2(g)": -3.1, "CF3CHO(g)": 2.1, "H2(g)": 0.48, "CO2(g)": 0.32, "HF(g)": 0.11, "O2(g)": 0.1}, "left_on_each_nm2": {"CF*": 4.5, "CF3C(O)CC(CF3)O*": 1.1, "O*": 0.77, "CC(CF3)O*": 0.41, "CF3CO*": 0.15}, "one_of_its_routes": "Ir(hfac)(CO)2(g) → Ir(s) + CF3C(O)CC(CF3)O* + 2 CO(g) + 1/2 H2(g)", "steps": [{"step": "Ir(hfac)(CO)2(g) → Ir(hfac)(CO)2*", "values": "as above"}, {"step": "Ir(hfac)(CO)2* → Ir(hfac)(CO)* + CO*", "values": "as above"}, {"step": "Ir(hfac)(CO)* → Ir(CO)* + hfac*", "note": "Its top is the highest of several saddles.", "rev-vdW-DF2": [0.27, 0.68, 5.7, 6.9, 7.8], "r²SCAN+rVV10": [0.24, 0.67, 5.9, 7.1, 7.9], "optB88-vdW": [0.35, 0.74, 5.1, 6.4, 7.4], "RPBE": [0.34, 0.74, 5.1, 6.4, 7.4], "bonds_at_the_saddle": "Ir–O 3.19 Å", "log10_prefactor": 13.0}, {"step": "hfac* → CF3C(O)CC(CF3)O* + H*", "values": "as above"}, {"step": "Ir(CO)* → Ir* + CO*", "rev-vdW-DF2": [0.11, 0.48, 7.4, 8.2, 8.8], "r²SCAN+rVV10": [0.08, 0.45, 7.6, 8.4, 9.0], "optB88-vdW": [0.12, 0.52, 6.9, 7.9, 8.5], "RPBE": [0.26, 0.73, 4.7, 6.0, 7.0], "bonds_at_the_saddle": "Ir–C 2.27 Å", "log10_prefactor": 12.4}, {"step": "CO* → CO(g)", "times": "2", "values": "as above"}, {"step": "2 H* → H2*", "times": "1/2", "values": "as above"}, {"step": "H2* → H2(g)", "times": "1/2", "values": "as above"}, {"step": "Ir* → Ir(s)", "values": "as above"}]}, "by_thermodynamics": {"about": "Each reactant's most favourable overall reaction by itself or with the film, whatever its rate, among the calculated solids and this network's gases, by rev-vdW-DF2's free energy at 300 °C.", "Ir(hfac)(CO)2": {"reaction": "Ir(hfac)(CO)2(g) → 5/6 IrF6(s) + 1/6 Ir(s) + 5 C(s) + 2 CO2(g) + HF(g)", "electronic energy, and free energy at 200, 300 and 400 °C with each gas at 1 bar, in eV": {"rev-vdW-DF2": [-0.59, -1.8, -2.03, -2.26], "r²SCAN+rVV10": [-0.62, -1.82, -2.05, -2.28], "optB88-vdW": [-0.9, -2.1, -2.33, -2.56], "RPBE": [0.02, -1.19, -1.42, -1.65]}, "agreement": "The functionals agree on the sign at 300 °C, where they differ by up to 0.91 eV, or 46% of its mean size."}, "CH3CH2OH": {"reaction": "CH3CH2OH(g) → 1/2 CO2(g) + 3/2 CH4(g)", "electronic energy, and free energy at 200, 300 and 400 °C with each gas at 1 bar, in eV": {"rev-vdW-DF2": [-0.68, -1.36, -1.48, -1.6], "r²SCAN+rVV10": [-0.68, -1.36, -1.48, -1.6], "optB88-vdW": [-0.71, -1.4, -1.52, -1.63], "RPBE": [-0.92, -1.61, -1.72, -1.84]}, "agreement": "The functionals agree on the sign at 300 °C, where they differ by up to 0.24 eV, or 15% of its mean size."}}, "decomposition_in_the_gas": {"method": "Single points in Gaussian bases in our DFT code, on PBE0-D3(BJ) structures, for the single steps that a search with the learned potential OrbMol-v2 found likeliest. Saddles have transition-state theory's rates, and bonds that break without one a ceiling, from rejoining at every collision. The rates are for 10 Pa of the vapour in 100 Pa of N2, and are forward ones alone, so less is lost where the products rejoin. Surfaces, chains and routes of several steps aren't counted, and can be far faster. Against 5 measured rates of silanes' and aluminium alkyls' eliminations at high pressure, the rates were off by a mean factor of 18.1 in ωB97M-V, 19.8 in PBE0-D3(BJ) and 86.0 in r²SCAN-D4. As free-energy barriers, in ωB97M-V, 8 differences between them of over 0.2 eV (0.68 on average) were 29% off, and 100% had the right sign. So ωB97M-V missed our pass mark (tenfold, with differences under 50% off and 85% right in sign). No transition metal's rate was checked, nor the slowing at low pressure. These rates aren't in the simulation.", "Ir(hfac)(CO)2": {"fastest_at_400_°C": "Ir(hfac)(CO)2 → Ir(hfac)(CO) + CO", "log10 of a ceiling on the calculated channels' forward rate per second at 200, 300 and 400 °C": {"ωB97M-V": [-11.9, -6.6, -2.9], "PBE0-D3(BJ)": [-14.6, -9.0, -4.9], "r²SCAN-D4": [-12.3, -7.7, -4.5], "ωB97M(2)": [-13.8, -8.2, -4.3], "CCSD(T)": [-13.0, -7.5, -3.6]}}, "CH3CH2OH": {"fastest_at_400_°C": "CH3CH2OH → C2H4 + H2O", "log10 of the calculated channels' forward rate per second at 200, 300 and 400 °C": {"ωB97M-V": [-16.4, -11.2, -7.5], "PBE0-D3(BJ)": [-16.1, -10.9, -7.2], "r²SCAN-D4": [-14.7, -9.7, -6.2], "ωB97M(2)": [-16.9, -11.6, -7.8], "CCSD(T)": [-17.1, -11.8, -7.9]}}}}, "simulated_growth": {"about": "Simulated every 25 °C. Growth is the metal's atoms a nm² in the last cycle, and counts from 0.15. It's unlimited, as in chemical vapour deposition, if it's over 30 or if a dose of the precursor by itself still deposits over a quarter as much after 200 to 1,900 s of it, on the shared steps, which lack any traps or routes that this cycle's add. That deposit may then still be changing, by tenfold or more. What one reactant deposits otherwise is named at about that share, and etching is a net loss of the metal. Such rates assume an endless supply of gas. Self-limited growth needn't be saturated, since the cycle may clear the residues that stop a reactant by itself. A window is where growth is self-limited, the metal's share of the deposit is within 9 at.% of the film's, the precursor doesn't go on depositing with its residues, and no foreign solid is named. One is named only if it's favoured at the end of every dose (in unlimited growth, of the precursor's), among the elements and the incomplete set of compounds, nearly all binary, that were calculated. The face also has to hold over one atom a nm² of each of its foreign elements, even if only in whole ligands, so a solid may be favoured within a window too. Of several, the one that gains most for each of its atoms is named, though another may be more stable. Where the cycles swing, and no solid passes that test in all of them, one that passes it in over half of them is named. All four functionals put every checked deposition from a halide, a carbonyl or RuO4 too far uphill, by about half of its enthalpy's mean size, so a lack of growth, or etching, may be false even where they agree.", "doubt": "The precursor's carbon has no sink in the model's main runs, so any that stays shuts the face, and limits the growth by assumption. A lack of deposition by the precursor alone, or a window's upper end, is therefore no sign that it's stable. In the other limit, if its carbon can also become graphite with no barrier, which may be too easy, the precursor alone still stops up to 650 °C in rev-vdW-DF2. Other residues, or fragments that don't reach bare C, can still shut the face, so that is no sign of stability either.", "rev-vdW-DF2": {"outcomes": {"50 to 550 °C": "no growth of Ir, with solid C favoured", "575 to 650 °C": "self-limited growth, with solid C favoured"}, "°C": [100, 150, 200, 250, 300, 350, 400], "Ir in a cycle": [0, 0.011, 0, 0, 0, 0, 0], "Ir from the precursor alone, with no sink for its carbon": [0, 0.011, 0, 0, 0, 0, 0], "Ir from the precursor alone, if its residues can form solids, and its carbon graphite, with no barrier": [0, 0.013, 0, 0, 0, 0, 0], "still_changing_in_the_last_cycle": "150 °C", "C left in broken ligands by its first dose": [6.0, 6.3, 6.9, 11, 12, 12, 11], "at_400_°C_where_the_cycles_give_no_growth": {"left_on_each_nm2": {"CF*": 8.5, "O*": 2.7, "CCF3*": 0.43, "CF3C(O)CC(CF3)O*": 0.36}}}, "r²SCAN+rVV10": {"outcomes": {"50 to 600 °C": "no growth of Ir, with solid C favoured", "625 to 650 °C": "self-limited growth, with solid C favoured"}, "°C": [100, 150, 200, 250, 300, 350, 400], "Ir in a cycle": [0, 0.007, 0, 0, 0, 0, 0], "Ir from the precursor alone, with no sink for its carbon": [0, 0, 0, 0, 0, 0, 0], "Ir from the precursor alone, if its residues can form solids, and its carbon graphite, with no barrier": [0, 0, 0.0057, 0, 0, 0, 0], "still_changing_in_the_last_cycle": "175 °C", "C left in broken ligands by its first dose": [6.8, 6.3, 6.6, 8.8, 12, 12, 12], "at_400_°C_where_the_cycles_give_no_growth": {"left_on_each_nm2": {"CF*": 8.7, "O*": 2.6, "CF3C(O)CC(CF3)O*": 0.48, "CCF3*": 0.19}}}, "optB88-vdW": {"outcomes": {"50 to 550 °C": "no growth of Ir, with solid C favoured", "575 to 650 °C": "self-limited growth, with solid C favoured"}, "°C": [100, 150, 200, 250, 300, 350, 400], "Ir in a cycle": [0, 0, 0, 0, 0, 0, 0], "Ir from the precursor alone, with no sink for its carbon": [0, 0.016, 0, 0, 0, 0, 0], "Ir from the precursor alone, if its residues can form solids, and its carbon graphite, with no barrier": [0, 0.018, 0, 0, 0, 0, 0], "still_changing_in_the_last_cycle": "150 °C", "C left in broken ligands by its first dose": [6.4, 6.5, 7.6, 12, 13, 13, 12], "at_400_°C_where_the_cycles_give_no_growth": {"left_on_each_nm2": {"CF*": 7.5, "O*": 3.0, "CF3C(O)CC(CF3)O*": 0.69, "CCF3*": 0.41}}}, "RPBE": {"outcomes": {"50 to 300 °C": "no growth of Ir", "325 to 650 °C": "no growth of Ir, with solid C favoured"}, "°C": [100, 150, 200, 250, 300, 350, 400], "Ir in a cycle": [0, 0, 0, 0, 0, 0, 0], "Ir from the precursor alone, with no sink for its carbon": [0, 0, 0, 0, 0, 0, 0], "Ir from the precursor alone, if its residues can form solids, and its carbon graphite, with no barrier": [0, 0, 0, 0, 0, 0, 0], "C left in broken ligands by its first dose": [0, 0, 0, 0, 0, 0, 0], "at_400_°C_where_the_cycles_give_no_growth": {"left_on_each_nm2": {"C*": 1.5}, "most_limiting_step": "The face is still slowly filling with C, of which the doses remove less than they bring."}}, "rev-vdW-DF2, if every adsorbate crowds every other": {"50 to 575 °C": "no growth of Ir, with solid C favoured", "600 to 650 °C": "self-limited growth, with solid C favoured"}}, "one_simulated_cycle": {"about": "Cycle 32 of rev-vdW-DF2's simulation at 575 °C, on each nm². Only the largest amounts are given.", "doses": [{"dose": "Ir(hfac)(CO)2", "gases_given_off_less_taken_up": {"CO(g)": 2.5, "Ir(hfac)(CO)2(g)": -0.62, "H2(g)": 0.24, "HF(g)": 0.093, "C2H2(g)": 0.019}, "left_after_its_purge": {"CF*": 9.7, "C*": 0.23}}, {"dose": "CH3CH2OH", "gases_given_off_less_taken_up": {"H2(g)": 25, "CH3CH2OH(g)": -25, "CH3CHO(g)": 17, "CH2CHOH(g)": 6.7, "HF(g)": 3.6, "C2H2(g)": 1.8, "CO(g)": 1.7}, "left_after_its_purge": {"CF*": 6.1, "C*": 1.8, "C2*": 0.17}}]}, "simulated_window_up_to_400_°C": {"rev-vdW-DF2": "none", "r²SCAN+rVV10": "none", "optB88-vdW": "none", "RPBE": "none", "agreement": "No functional has one.", "rev-vdW-DF2, if every adsorbate crowds every other": "none"}}